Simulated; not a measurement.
{"formula": "ZrTiGa", "space_group": "P4/nmm", "property": "plasma frequency and Fermi velocity", "method": {"name": "r²SCAN", "program": "The DFT code and BoltzTraP2 26.3.1", "known_error": "In our tests on 28 metals, its plasma frequencies missed the measured ones by 13% in the median and were mostly too high, most of all in the magnets Fe and FeSn, at 1.7 and 2.6 times the measured."}, "notes": ["BoltzTraP2 interpolated the bands from 175 irreducible k-points. The sums over the Fermi surface are at 300 K, without spin–orbit coupling. The plasma frequency is Drude's, unscreened. All electrons are taken to have one mean free path λ, which isn't calculated. Correlations that make electrons heavier are left out.", "These are the figures of the magnetic order that is given, and can change much with that order.", "The remaining notes are on the crystal's structure and ground state.", "r²SCAN can give a metal moments that are too large, or that the real one lacks, and can choose the wrong order."], "caution": "The crystal's structure or ground state is in some doubt; see the notes after the results.", "values": {"plasma_frequency_eV": 3.86, "rms_fermi_velocity_1e5_m_per_s": 4.01, "resistivity_times_mean_free_path_1e-16_ohm_m2": 13.8, "lowest_plasma_frequency_eV": 2.52, "highest_plasma_frequency_eV": 4.38, "resistivity_times_mean_free_path_along_best_axis_1e-16_ohm_m2": 10.6, "resistivity_times_mean_free_path_along_worst_axis_1e-16_ohm_m2": 34.2, "spin_polarisation_of_current_percent": 6}, "structure": {"origin_choice": 2, "cell": {"a": 3.877, "c": 7.467}, "sites": [["Zr", "2c", 0.25, 0.25, 0.3528], ["Ti", "2a", 0.75, 0.25, 0], ["Ga", "2c", 0.25, 0.25, 0.7364]], "relaxed_in": "r²SCAN", "starting_structure": "a calculated one from the Alexandria database"}, "ground_state": {"method": "r²SCAN", "program": "dft", "energy_above_hull_meV_per_atom": 0, "magnetic_order": "ferromagnetic", "kind_of_order_is_decided_in_this_method": false}, "notes_on_the_results": {"notes": ["The plasma frequency is 4.38 eV in the ab plane and 2.52 along c, with a root mean square of 3.86.", "The resistivity times λ is 10.6 × 10⁻¹⁶ Ω m² in the ab plane and 34.2 along c, with a harmonic mean of 13.8.", "The mean plasma frequency is 2.81 eV for the majority spin and 2.66 eV for the minority spin, which add in squares. In these sums the two spins have 0.38 and 0.29 states per eV and atom, with root-mean-square velocities of 3.88 and 4.19 × 10⁵ m/s. With one relaxation time, the current's spin polarisation is 6%, in favour of the majority spin.", "The remaining notes are on the crystal's structure and ground state.", "The magnetic order is undecided, since the lowest states are too close to rank with confidence."]}, "run_times": {"this_property": ["r²SCAN single point with band energies, 3 runs (6 atoms, 1,024 k-points, spin-polarised): from 18 s (bands at 75 k-points) to 23 s (bands at 320 k-points) on 16 vCPUs (AMD EPYC), summing to 60 s.", "BoltzTraP2, band interpolation and Boltzmann transport, 2 runs (6 atoms, 9 bands): 4 s (75 irreducible k-points) and 4 s (175 irreducible k-points) on 4 vCPUs (Intel Xeon).", "Together these used 17 vCPU-minutes."]}}